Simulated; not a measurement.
{"material": "amorphous SiO₂/largely crystalline HfO₂ with an oxide layer of 50% Sn and 50% W, at 10.9×10¹⁴ cations/cm²", "family": "thinner and thicker dipole layers between amorphous silica and largely crystalline hafnia", "design": {"dopant": "W", "codopant": "Sn", "share": 50, "cations": 12}, "added_cations_1e14_per_cm2": {"Sn": 5.44, "W": 5.44}, "method": "Learned potentials made this structure. NEP89 quenched the two films, and PET-MAD relaxed them, and then, with every mass set to 25 u, melted the middle of the stack at 5000 K, held it at 3200 K for 4.5 ps, cooled it to 1400 K in 9 ps and then to 100 K, and relaxed it. r²SCAN at 500 eV (PAW, Γ point, dipole correction) then relaxed it for up to 12 steps, towards 0.12 eV/Å. Atoms tagged 0 stayed where the potentials put them, and those tagged 2 moved as one body. The undoped stacks' and crystalline oxides' values were calculated beforehand in the DFT code, with the same PAW files. A threshold shift is the vacuum step of a blank, which is the same stack with a layer of HfO₂, less this stack's. The blank's layer has as many cations as this one. What HSE06 adds to the blank is taken from a blank with eight. No cell was tested for whether bonds still join the silica to the hafnia.", "check_against_measurements": "At this dose the method failed its check. With La, Al and Y, mean shifts from the blank were 0.37 V off, where predicting no shift gives 0.29, though the three came out in the measured order. From the stack with no layer, which wasn't the check's zero, they were 0.20 V off. The measured values were interpolated or scaled from other doses, and the other elements and quantities are unchecked at this one. No measured shift was compared for Sn. No measured shift was compared for W.", "limits": "There is no silicon channel, gate metal or fixed charge, and the layer was put at the interface by hand. The potentials have no explicit long-range electrostatics. PET-MAD's energies favour large dipoles more than r²SCAN's do, so it probably exaggerates differences between layers. The slab's free faces can set its gap. The melt's height is fixed by an assumed volume for each oxide, which the added thickness mostly repeats.", "note": "This is one small glass. Its step scatters from glass to glass by 0.6 to 1.2 V, depending on the layer, so only the mean of many is a prediction. A state's shares are as the DFT code divides it among the atoms, and another division would give other shares.", "zero_of_the_shifts": "The blank only adds HfO₂ to HfO₂, which should shift nothing, yet its vacuum step lies 0.41 ± 0.05 V from that of the stack with no layer, for an unknown cause. So the zero of these shifts is unsure by about that much, and those from the blank were mostly more negative than the measured ones.", "threshold_shift_of_all_cells_V": {"mean": -0.424, "standard_error": 0.084, "cells": 115, "mean_from_the_stack_with_no_layer": -0.031}, "r2SCAN": {"vacuum_step_hafnia_less_silica_eV": -0.802, "slab_gap_eV": 1.528, "highest_filled_state_shares": {"O": 0.95, "Si": 0.0, "Hf": 0.05, "Sn": 0.0, "W": 0.0}, "lowest_empty_state_shares": {"O": 0.47, "Si": 0.0, "Hf": 0.0, "Sn": 0.29, "W": 0.24}, "threshold_shift_V": -1.089, "largest_force_left_eV_per_angstrom": 1.797, "dopants": {"Sn": {"effective_coordination_number": 4.6, "oxygen_bond_angstrom": 1.995, "share_of_its_oxygens_on_Si": 0.3, "share_of_its_oxygens_on_Hf": 0.19}, "W": {"effective_coordination_number": 4.11, "oxygen_bond_angstrom": 1.804, "share_of_its_oxygens_on_Si": 0.08, "share_of_its_oxygens_on_Hf": 0.16}}, "Si_O_Si_bridges": 43, "oxygens_on_one_Si": 10, "O_O_bonds": 0}, "structure_from_the_learned_potentials": {"cell_angstrom": [10.5, 10.5, 32.0], "elements": "O Si O O O O O O Si Si O O O Si O O O Si O O Si O O O Si Si O Si Si Si Si O O O O O O Si Si O Si O Si O O O O O Si Si O O O Si O O O Si O O Si O Si O O Si Si O O O O O Hf O O O Hf O O O O O O O O O Hf O Hf O O O O O O O Hf O O O O O Hf O Hf O O O Hf O Hf Hf Hf O O O Hf O Hf Hf O O O Hf Hf O Hf O Hf O O Hf O O O Hf O Hf Hf Hf O Hf O O Sn O O O O O O Sn O Sn O O O O W O O Sn O O W O O O W O W O O O O Sn O O O W Sn O O O O W", "tags": "110000110001111101010001101100011000100010010101110001001001010101101000212111222211222212122122111221111212222212121111211221222122111112122111111111111111111111111111111111111111111111", "positions_angstrom": [[0.367, 4.21, 12.074], [0.831, 1.089, 9.398], [7.84, 9.416, 5.784], [8.157, 5.403, 7.573], [1.144, 0.239, 6.03], [3.814, 4.537, 5.771], [6.514, 9.08, 10.586], [6.747, 0.964, 9.788], [5.002, 1.686, 6.306], [2.759, 5.348, 6.734], [5.724, 2.92, 5.56], [6.925, 0.479, 12.539], [4.334, 10.379, 9.678], [3.153, 9.971, 10.697], [9.393, 6.489, 11.96], [5.778, 8.697, 13.064], [7.448, 3.324, 9.082], [10.286, 5.412, 11.13], [1.737, 1.59, 8.153], [3.412, 0.105, 12.148], [8.158, 5.497, 5.946], [0.932, 2.723, 5.832], [3.029, 6.828, 6.152], [9.344, 4.905, 9.93], [9.63, 8.102, 11.823], [9.995, 9.21, 8.836], [9.72, 8.555, 10.264], [1.483, 3.097, 11.636], [6.322, 9.556, 6.35], [4.019, 7.942, 6.768], [8.679, 4.283, 8.623], [4.934, 5.519, 10.189], [1.1, 6.204, 10.6], [1.177, 5.092, 6.632], [6.14, 9.698, 7.968], [0.122, 8.522, 5.788], [1.884, 2.122, 12.872], [4.744, 5.787, 8.63], [5.435, 4.437, 6.015], [9.903, 0.354, 8.886], [4.328, 5.542, 13.75], [5.652, 0.36, 5.69], [0.051, 3.935, 6.41], [3.046, 6.356, 13.201], [9.838, 3.474, 7.805], [5.157, 2.959, 10.32], [8.956, 8.503, 7.824], [1.707, 10.49, 10.204], [3.0, 1.032, 13.398], [6.18, 2.355, 9.224], [4.578, 7.365, 8.204], [5.369, 8.294, 5.936], [9.338, 4.465, 5.456], [6.877, 9.376, 12.139], [8.583, 6.984, 5.545], [2.973, 9.179, 6.677], [0.691, 2.319, 10.432], [1.333, 9.26, 6.634], [5.412, 1.902, 7.851], [2.848, 3.838, 11.105], [9.041, 8.372, 6.202], [6.783, 2.67, 14.46], [1.845, 1.586, 6.533], [8.37, 8.837, 12.492], [5.596, 4.886, 7.577], [4.439, 4.199, 11.061], [5.92, 10.111, 9.493], [3.397, 1.702, 6.123], [0.548, 8.463, 12.519], [3.217, 5.222, 8.316], [0.969, 8.95, 8.191], [6.674, 5.241, 5.316], [6.457, 7.772, 26.258], [6.378, 0.9, 17.828], [10.413, 6.033, 26.631], [9.259, 1.235, 13.731], [8.056, 9.523, 21.522], [9.222, 2.511, 22.939], [2.355, 9.529, 26.678], [5.16, 9.521, 26.627], [2.674, 4.274, 24.854], [10.454, 4.285, 24.668], [4.03, 9.806, 23.017], [4.29, 8.874, 15.726], [2.356, 6.024, 26.672], [7.93, 0.775, 24.867], [6.456, 0.772, 26.254], [7.602, 9.526, 26.684], [0.07, 4.177, 22.534], [10.461, 0.776, 24.671], [4.448, 8.811, 20.273], [10.406, 2.536, 26.622], [2.68, 0.774, 24.863], [9.392, 9.491, 23.077], [5.211, 7.766, 24.669], [7.932, 7.779, 24.873], [2.698, 2.437, 21.306], [3.978, 4.013, 20.981], [3.879, 5.782, 22.912], [5.203, 4.271, 24.661], [2.35, 2.528, 26.673], [4.038, 2.451, 23.009], [5.457, 0.786, 22.535], [1.474, 10.369, 17.005], [2.621, 5.743, 21.216], [10.462, 7.79, 24.678], [1.13, 5.912, 22.74], [7.926, 4.28, 24.861], [3.794, 6.023, 25.144], [7.597, 2.526, 26.673], [9.044, 6.029, 25.157], [1.206, 4.278, 26.251], [2.882, 9.572, 21.462], [5.209, 0.768, 24.666], [9.279, 0.716, 21.136], [5.159, 6.017, 26.623], [5.538, 7.083, 19.773], [3.391, 2.328, 16.448], [0.353, 7.793, 22.602], [8.264, 6.22, 21.164], [5.155, 2.524, 26.62], [9.129, 6.021, 23.001], [3.803, 4.494, 14.863], [1.212, 7.779, 26.261], [1.207, 0.778, 26.256], [2.027, 7.77, 21.318], [3.796, 9.525, 25.15], [7.602, 6.022, 26.682], [9.04, 2.529, 25.148], [6.342, 5.542, 21.335], [10.412, 9.537, 26.642], [3.79, 2.525, 25.143], [6.538, 2.605, 22.205], [4.21, 0.854, 20.848], [7.539, 7.514, 15.941], [8.157, 2.442, 21.03], [1.44, 4.062, 21.008], [6.452, 4.273, 26.249], [0.217, 0.714, 22.586], [9.048, 9.529, 25.162], [2.68, 7.777, 24.866], [5.214, 4.301, 22.466], [1.279, 2.453, 22.841], [3.659, 0.154, 18.073], [5.254, 10.345, 19.253], [8.767, 9.747, 18.106], [6.82, 9.95, 22.93], [6.943, 3.621, 19.492], [6.794, 0.442, 20.504], [4.941, 4.588, 12.538], [3.795, 6.327, 19.765], [4.915, 2.97, 15.275], [9.104, 4.261, 21.016], [2.032, 7.329, 11.913], [1.632, 0.639, 21.034], [7.057, 10.142, 15.142], [8.575, 1.573, 16.172], [5.968, 3.457, 16.904], [1.058, 6.686, 17.805], [1.53, 8.126, 15.072], [9.528, 7.882, 21.064], [6.021, 8.223, 14.952], [2.601, 2.364, 19.172], [0.753, 2.332, 17.221], [6.95, 4.534, 17.98], [8.543, 4.488, 17.14], [2.459, 0.088, 14.603], [9.996, 7.477, 17.483], [2.502, 9.22, 15.941], [6.224, 8.602, 18.44], [2.349, 1.538, 17.641], [1.362, 9.539, 22.935], [1.099, 5.23, 16.79], [3.204, 8.369, 10.804], [4.368, 1.71, 13.88], [8.015, 7.865, 17.782], [8.813, 2.006, 18.953], [7.946, 6.293, 19.061], [1.065, 6.152, 19.454], [7.61, 1.076, 14.159], [10.26, 3.691, 15.938], [5.792, 5.921, 17.98], [2.392, 7.892, 17.498], [6.996, 7.894, 21.026], [5.471, 6.403, 14.436], [8.157, 0.912, 17.757]]}, "structure_after_r2SCAN": {"cell_angstrom": [10.5, 10.5, 32.0], "elements": "O Si O O O O O O Si Si O O O Si O O O Si O O Si O O O Si Si O Si Si Si Si O O O O O O Si Si O Si O Si O O O O O Si Si O O O Si O O O Si O O Si O Si O O Si Si O O O O O Hf O O O Hf O O O O O O O O O Hf O Hf O O O O O O O Hf O O O O O Hf O Hf O O O Hf O Hf Hf Hf O O O Hf O Hf Hf O O O Hf Hf O Hf O Hf O O Hf O O O Hf O Hf Hf Hf O Hf O O Sn O O O O O O Sn O Sn O O O O W O O Sn O O W O O O W O W O O O O Sn O O O W Sn O O O O W", "tags": "110000110001111101010001101100011000100010010101110001001001010101101000212111222211222212122122111221111212222212121111211221222122111112122111111111111111111111111111111111111111111111", "positions_angstrom": [[0.361, 4.187, 12.092], [0.822, 1.096, 9.388], [7.84, 9.416, 5.784], [8.157, 5.403, 7.573], [1.144, 0.239, 6.03], [3.814, 4.537, 5.771], [6.448, 9.035, 10.626], [6.753, 0.943, 9.803], [5.002, 1.686, 6.306], [2.759, 5.348, 6.734], [5.724, 2.92, 5.56], [6.749, 0.333, 12.614], [4.339, 10.4, 9.706], [3.143, 9.959, 10.688], [9.425, 6.486, 11.958], [5.821, 8.444, 13.133], [7.448, 3.324, 9.082], [10.283, 5.378, 11.131], [1.737, 1.59, 8.153], [3.389, -0.001, 12.188], [8.158, 5.497, 5.946], [0.932, 2.723, 5.832], [3.029, 6.828, 6.152], [9.323, 4.881, 9.951], [9.643, 8.101, 11.81], [9.995, 9.21, 8.836], [9.708, 8.539, 10.251], [1.457, 3.066, 11.623], [6.322, 9.556, 6.35], [4.019, 7.942, 6.768], [8.679, 4.283, 8.623], [4.914, 5.503, 10.192], [1.094, 6.132, 10.539], [1.177, 5.092, 6.632], [6.14, 9.698, 7.968], [0.122, 8.522, 5.788], [1.825, 2.033, 12.823], [4.744, 5.787, 8.63], [5.435, 4.437, 6.015], [9.903, 0.354, 8.886], [4.152, 5.429, 13.754], [5.652, 0.36, 5.69], [0.051, 3.935, 6.41], [3.017, 6.43, 13.178], [9.838, 3.474, 7.805], [5.166, 2.941, 10.325], [8.956, 8.503, 7.824], [1.71, 10.521, 10.218], [2.784, 0.848, 13.425], [6.19, 2.338, 9.222], [4.578, 7.365, 8.204], [5.369, 8.294, 5.936], [9.338, 4.465, 5.456], [6.835, 9.232, 12.189], [8.583, 6.984, 5.545], [2.973, 9.179, 6.677], [0.653, 2.333, 10.408], [1.333, 9.26, 6.634], [5.412, 1.902, 7.851], [2.833, 3.788, 11.105], [9.041, 8.372, 6.202], [6.379, 2.613, 14.572], [1.845, 1.586, 6.533], [8.378, 8.832, 12.483], [5.596, 4.886, 7.577], [4.421, 4.173, 11.048], [5.919, 10.092, 9.507], [3.397, 1.702, 6.123], [0.588, 8.463, 12.442], [3.217, 5.222, 8.316], [0.969, 8.95, 8.191], [6.674, 5.241, 5.316], [5.699, 7.668, 26.579], [5.802, 0.94, 17.957], [9.655, 5.929, 26.953], [8.89, 1.234, 14.222], [7.49, 9.449, 21.704], [8.488, 2.431, 23.242], [1.597, 9.426, 27.0], [4.402, 9.417, 26.949], [1.916, 4.17, 25.176], [9.696, 4.181, 24.99], [3.317, 9.7, 23.296], [3.788, 8.645, 15.648], [1.598, 5.92, 26.994], [7.171, 0.671, 25.188], [5.697, 0.668, 26.576], [6.843, 9.422, 27.006], [-0.63, 4.08, 22.857], [9.702, 0.672, 24.993], [3.808, 8.784, 20.494], [9.648, 2.433, 26.944], [1.921, 0.67, 25.185], [8.69, 9.365, 23.347], [4.452, 7.662, 24.991], [7.174, 7.675, 25.195], [1.999, 2.364, 21.59], [3.294, 3.898, 21.249], [3.163, 5.67, 23.194], [4.445, 4.167, 24.983], [1.591, 2.424, 26.995], [3.276, 2.396, 23.308], [4.653, 0.744, 22.974], [1.194, 10.19, 16.992], [1.938, 5.651, 21.549], [9.704, 7.686, 25.0], [0.415, 5.807, 23.043], [7.168, 4.176, 25.183], [3.036, 5.919, 25.466], [6.839, 2.422, 26.994], [8.286, 5.925, 25.479], [0.448, 4.174, 26.573], [2.202, 9.415, 21.74], [4.451, 0.664, 24.988], [8.738, 0.655, 21.442], [4.401, 5.913, 26.945], [4.858, 7.031, 20.106], [3.09, 2.318, 16.763], [-0.365, 7.689, 22.926], [7.561, 6.116, 21.498], [4.396, 2.42, 26.942], [8.393, 5.94, 23.298], [3.416, 4.31, 14.687], [0.454, 7.675, 26.583], [0.448, 0.674, 26.578], [1.258, 7.653, 21.547], [3.037, 9.421, 25.472], [6.844, 5.918, 27.004], [8.281, 2.426, 25.47], [5.638, 5.459, 21.618], [9.653, 9.433, 26.964], [3.032, 2.421, 25.465], [5.8, 2.482, 22.399], [3.684, 0.791, 21.104], [7.0, 7.465, 16.278], [7.52, 2.331, 21.404], [0.737, 3.975, 21.27], [5.694, 4.169, 26.571], [-0.413, 0.588, 22.947], [8.29, 9.425, 25.484], [1.922, 7.673, 25.188], [4.5, 4.197, 22.762], [0.574, 2.372, 23.12], [3.297, 0.075, 18.259], [4.758, 10.295, 19.599], [8.264, 9.787, 18.226], [6.166, 10.065, 22.93], [6.206, 3.594, 19.659], [6.59, 0.402, 20.253], [4.875, 4.565, 12.543], [3.142, 6.298, 20.176], [4.522, 2.898, 15.416], [8.401, 4.177, 21.302], [2.025, 7.293, 11.797], [1.042, 0.524, 21.354], [6.67, 10.139, 15.336], [8.06, 1.814, 16.64], [5.572, 3.586, 16.949], [0.436, 6.473, 17.672], [0.909, 7.922, 15.042], [8.871, 7.742, 21.298], [5.647, 8.085, 15.052], [1.938, 2.135, 19.334], [0.36, 2.07, 17.186], [6.267, 4.609, 18.264], [8.05, 4.625, 17.494], [1.976, -0.174, 14.434], [9.434, 7.43, 17.724], [1.985, 9.018, 15.788], [5.671, 8.567, 18.736], [2.044, 1.32, 17.804], [0.692, 9.406, 23.233], [0.171, 4.932, 16.656], [3.183, 8.35, 10.699], [4.07, 1.36, 14.268], [7.454, 7.892, 18.106], [8.368, 2.14, 19.246], [7.231, 6.23, 19.272], [0.613, 5.923, 19.274], [7.178, 1.007, 14.286], [9.452, 3.386, 17.075], [4.977, 5.814, 18.323], [1.828, 7.592, 17.374], [6.344, 7.827, 21.325], [5.224, 6.202, 14.654], [7.566, 0.968, 18.188]]}, "run_times": ["melt and quench of 2 cells with the learned potential PET-MAD, 64 runs (186 atoms): 2,515 to 9,291 s each on 4 vCPUs (AMD EPYC, Intel Xeon).", "r²SCAN relaxation, 127 runs (186 atoms): 167 to 864 s each on 16 vCPUs (AMD EPYC, Intel Xeon).", "HSE06 single point, 4 runs (186 atoms): 613 to 890 s each on 16 vCPUs (AMD EPYC)."]}